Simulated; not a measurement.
{"formula": "Cs2Ba2NpO6", "space_group": "C2/m", "property": "electric field gradients and quadrupole couplings", "method": {"name": "r²SCAN+U (U = 1 eV on Np)", "program": "dft", "known_error": "In our tests on 74 crystals, none a known magnet or with a U, 83 quadrupole couplings lay typically 10% from the measured ones, but small ones can be far off, and in four salts with nearly degenerate d orbitals Fe's Mössbauer splittings were mostly 1.6 to 3 times too large."}, "notes": ["The gradients are for atoms at rest. Vzz is the tensor's principal value of largest size. A coupling is the size of eQVzz/h, for the isotope's tabulated quadrupole moment Q (Stone, IAEA, INDC(NDS)-0833, 2021). A site's number counts its element's sites in the structure's order.", "Spin–orbit coupling is left out, which can move the gradients at and beside Np. In our tests it moved some heavy elements' by next to nothing, and Bi's in Bi₂Se₃ by over half.", "The gradients are those of the magnetic state, whose order, uneven filling of the orbitals or slight distortion can give a site a gradient or an asymmetry that the structure's symmetry forbids. Where it makes a site's atoms differ, the largest is given. An NQR line leaves out the hyperfine field of that order, which would split it.", "The remaining notes are on the crystal's structure and ground state.", "The ground state's moments on neptunium are the spins alone, without the orbital moments that spin–orbit coupling brings. The real moments on neptunium, and their order, may be quite different, or they may vanish.", "With spin–orbit coupling a gap in r²SCAN+U is usually too narrow, so it needn't be nearer the real one than the gap without.", "r²SCAN+U can choose the wrong magnetic order, or give one to a crystal that really has none."], "caution": "The crystal's structure or ground state is in some doubt; see the notes after the results.", "structure": {"cell": {"a": 6.688, "b": 11.178, "c": 7.176, "beta": 106.14}, "sites": [["Cs", "4g", 0, 0.1684, 0], ["Ba", "4h", 0, 0.3377, 0.5], ["Np", "2c", 0, 0, 0.5], ["O", "4i", 0.2031, 0, 0.3262], ["O", "8j", 0.1811, 0.1374, 0.6601]], "relaxed_in": "r²SCAN+U (U = 1 eV on Np)", "starting_structure": "a calculated one from the Alexandria database"}, "values": {"sites": {"Cs": {"Vzz_1e21_V_per_m2": -15.5, "asymmetry": 0.17, "isotope": "133Cs", "quadrupole_coupling_size_MHz": 1.28, "highest_NQR_line_MHz": 0.275}, "Ba": {"Vzz_1e21_V_per_m2": 18.0, "asymmetry": 0.4, "isotope": "137Ba", "quadrupole_coupling_size_MHz": 102, "highest_NQR_line_MHz": 52.5}, "Np": {"Vzz_1e21_V_per_m2": null}, "O1": {"Vzz_1e21_V_per_m2": 2.49, "asymmetry": 0.08, "Vzz_axis": "towards a neighbouring Np", "isotope": "17O", "quadrupole_coupling_size_MHz": 1.54, "highest_NQR_line_MHz": 0.461}, "O2": {"Vzz_1e21_V_per_m2": 2.71, "asymmetry": 0.04, "Vzz_axis": "towards a neighbouring Np", "isotope": "17O", "quadrupole_coupling_size_MHz": 1.68, "highest_NQR_line_MHz": 0.504}}}, "ground_state": {"method": "r²SCAN+U", "program": "dft", "energy_above_hull_meV_per_atom": 28, "magnetic_order": "ferromagnetic", "kind_of_order_is_decided_in_this_method": false}, "notes_on_the_results": {"notes": ["In 10²¹ V/m², Vzz comes out as +27.5 (asymmetry 0.40) at Np. That isn't given as a value, since the f shell may be partly filled, and this calculation can't be relied on for which of its orbitals are filled.", "By Löwdin's projections, O1's p orbital along the axis of Vzz holds 1.55 electrons, and the two across it 1.64 each on average; O2's p orbital along the axis of Vzz holds 1.54 electrons, and the two across it 1.64 each on average. These counts move charge from anions to cations, so they compare only between sites with like neighbours, and to about 0.03 electron. In our tests an imbalance of under 0.2 electron followed the gradient poorly.", "The remaining notes are on the crystal's structure and ground state.", "The magnetic order is undecided, since the lowest states are too close to rank with confidence.", "The electrons with a U may settle in several states, and this is the lowest that a search found in this cell."]}, "run_times": {"this_property": ["r²SCAN+U single point with electric field gradients (11 atoms, 192 k-points, spin-polarised): 31 s on 16 vCPUs (Intel Xeon).", "r²SCAN+U single point (11 atoms, 192 k-points, spin-polarised): 36 s on 16 vCPUs (Intel Xeon).", "Together these used 18 vCPU-minutes."]}}